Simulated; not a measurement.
{"formula": "Ca2CrAl3", "space_group": "P6_3/mmc", "property": "electric field gradients and quadrupole couplings", "method": {"name": "r²SCAN", "program": "dft", "known_error": "These runs use the DFT code's usual PAW data, as the ground state did."}, "notes": ["The gradients are for atoms at rest. Vzz is the tensor's principal value of largest size. A coupling is the size of eQVzz/h, for the isotope's tabulated quadrupole moment Q (Stone, IAEA, INDC(NDS)-0833, 2021).", "The remaining notes are on the crystal's structure and ground state.", "r²SCAN puts the magnetic metals Cr, Fe and Co too low in energy beside many of their compounds, so one that has been made can seem unstable, most of all where that element is among its competing phases.", "r²SCAN can give a metal moments that are too large, or that the real one lacks, and can choose the wrong order."], "caution": "Some of these results are doubtful; see the notes after them.", "values": {"sites": {"Ca": {"Vzz_1e21_V_per_m2": 1.39, "asymmetry": 0.19, "isotope": "43Ca", "quadrupole_coupling_size_MHz": 1.37, "highest_NQR_line_MHz": 0.292}, "Cr": {"Vzz_1e21_V_per_m2": -0.87, "asymmetry": 0.71, "isotope": "53Cr", "quadrupole_coupling_size_MHz": 3.15, "highest_NQR_line_MHz": 1.7}, "Al": {"Vzz_1e21_V_per_m2": -1.94, "asymmetry": 0.21, "Vzz_axis": "along c", "isotope": "27Al", "quadrupole_coupling_size_MHz": 6.87, "highest_NQR_line_MHz": 2.04}}}, "structure": {"cell": {"a": 5.701, "c": 9.128}, "sites": [["Ca", "4f", "1/3", "2/3", 0.0605], ["Cr", "2a", 0, 0, 0], ["Al", "6h", 0.8357, 0.6714, 0.25]], "relaxed_in": "r²SCAN", "starting_structure": "a calculated one from the Alexandria database"}, "ground_state": {"method": "r²SCAN", "program": "dft", "energy_above_hull_meV_per_atom": 15, "magnetic_order": "antiferromagnetic"}, "notes_on_the_results": {"notes": ["By Löwdin's projections in the DFT code, Al's p orbital along the axis of Vzz holds 1.00 electrons, and the two across it 0.76 each on average. These counts move charge from anions to cations, so they compare only between sites with like neighbours, and to about 0.03 electron. In our tests such counts followed large changes of a gradient, but not always those of about 10%.", "At Ca and Cr, a coarser mesh of k-points may change the gradient by up to a quarter, or by 0.04 × 10²¹ V/m² where it is small.", "The gradients are those of the magnetic state, whose order, uneven filling of the orbitals or slight distortion can give a site a gradient or an asymmetry that the structure's symmetry forbids. Where it makes a site's atoms differ, the largest is given. Vzz runs from −1.94 to −1.72 at Al. An NQR line leaves out the hyperfine field of that order, which would split it.", "The remaining notes are on the crystal's structure and ground state.", "A non-collinear magnetic order, of which none was calculated, is likely to be lower.", "In its magnetic order, a distortion strains the crystal by up to 0.6%, which is averaged out in the structure that is given."]}, "run_times": {"this_property": ["r²SCAN single point with electric field gradients, 3 runs (24 atoms, 400 k-points, spin-polarised): 52 s to 2.2 min each on 16 vCPUs (Intel Xeon), summing to 5.2 min.", "r²SCAN search for the lowest filling of the orbitals with electric field gradients (24 atoms, 400 k-points, spin-polarised): 71 s on 16 vCPUs (Intel Xeon).", "r²SCAN single point with electric field gradients on a coarser k-mesh as a check (24 atoms, 200 k-points, spin-polarised): 38 s on 16 vCPUs (Intel Xeon).", "r²SCAN single point (24 atoms, 200 k-points, spin-polarised): 57 s on 16 vCPUs (AMD EPYC).", "Together these used 2.1 vCPU-hours."]}}